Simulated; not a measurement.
{"formula": "Tl3Mn2PaS6", "space_group": "C2/m", "property": "magnetic ordering temperature, exchange couplings and magnons", "method": {"name": "r²SCAN fit to collinear orders' energies, with a classical Monte Carlo", "program": "The DFT code and UppASD 6.0.2", "known_error": "On insulators in our tests, it came within a quarter of the measured ordering temperature for 8 of 17, and was mostly too high."}, "notes": ["The couplings are from the energies of collinear orders, with the relaxed crystal held. 15 runs were made, in cells of up to 24 atoms. The k-meshes have 18 to 40 points.", "The Curie–Weiss temperature is much rougher than an ordering temperature, and can have the wrong sign where couplings compete.", "A coupling's neighbours are the number of such pairs that an atom of its first site has, on average.", "With the same couplings, quantum spins S would have mean-field and Curie–Weiss temperatures (S + 1)/S times as large as these classical ones.", "For Cr, Mn, Fe and Ni, r²SCAN's couplings are about 1.2 to 2.2 times too strong (judging by Alaei et al., arXiv:2504.15764). Classical spins order too low, which partly hides that in the temperature.", "The values leave out spin–orbit coupling.", "The remaining notes are on the crystal's structure and ground state.", "Few compounds of Pa have been made, so a missing competing phase is likelier than usual.", "With spin–orbit coupling a gap in r²SCAN is usually too narrow, so it needn't be nearer the real one than the gap without.", "r²SCAN can choose the wrong magnetic order, or give one to a crystal that really has none."], "caution": "Some of these results are doubtful; see the notes after them.", "structure": {"cell": {"a": 6.608, "b": 11.452, "c": 7.869, "beta": 106.23}, "sites": [["Tl", "2a", 0, 0, 0], ["Tl", "4g", 0, 0.333, 0], ["Mn", "4h", 0, 0.1665, 0.5], ["Pa", "2d", 0, 0.5, 0.5], ["S", "4i", 0.227, 0, 0.6914], ["S", "8j", 0.2321, 0.3317, 0.6907]], "relaxed_in": "r²SCAN", "starting_structure": "a calculated one from the Alexandria database"}, "values": {"neel_temperature_K": 20, "mean_field_temperature_K": 49, "curie_weiss_temperature_K": -65, "model_keeps_the_order": true, "magnon_bandwidth_meV": 5.2, "fastest_magnon_speed_km_per_s": 3.4, "mean_spins_with_what_they_induce_μB": {"Mn": 5.0}, "chief_couplings": [{"pair": "Mn–Mn", "distance_Å": 3.82, "neighbours": 2, "spins": "opposed", "J_meV": -4.07}, {"pair": "Mn–Mn", "distance_Å": 3.82, "neighbours": 1, "spins": "opposed", "J_meV": -3.21}, {"pair": "Mn–Mn", "distance_Å": 6.61, "neighbours": 4, "spins": "parallel", "J_meV": -0.51}, {"pair": "Mn–Mn", "distance_Å": 7.63, "neighbours": 2, "spins": "opposed", "J_meV": -1.66}]}, "ground_state": {"method": "r²SCAN", "program": "dft", "energy_above_hull_meV_per_atom": 0, "magnetic_order": "antiferromagnetic"}, "notes_on_the_results": {"notes": ["They are fitted to E = −Σ J e·e over pairs of unit vectors, so a positive J favours parallel spins. There are 6 couplings, out to 7.9 Å, which take in those of longer bonds. Of the couplings, 2 are too small to tell from none, and taken as none. The fit has no separate term for one bond within that reach, at 7.64 Å, so its coupling is either missing or taken in by others. The fit misses the energies by 0.75 meV per spin, where those energies span 16 meV per spin. So large a misfit could hide weak couplings that matter, so the results are rough.", "All of one atom's couplings add up to: Mn +12.6 meV. In such a sum each counts as positive where it favours this order. In the model, parallel spins lie 15 meV per spin above this order, with the structure held.", "In the model this order is stable against every small turn, so no spiral, canting or other order lies lower.", "In one direction its order has next to no stiffness, since its layers or chains are hardly coupled or since couplings cancel, and a lone layer or chain of such spins never quite orders. So the Monte Carlo's figure is only an estimate: the temperature at which the order spreads across the finite sample that was simulated, or across one of its layers. Whether and where the real crystal orders would depend on its anisotropy and on quantum fluctuations, which are left out.", "The magnons are from linear spin-wave theory without anisotropy. The long waves' speed in the slowest direction couldn't be settled.", "The remaining notes are on the crystal's structure and ground state.", "Without a U, the gap in r²SCAN of a compound with moments on an open d shell can be several times too narrow."]}, "run_times": {"this_property": ["r²SCAN single point, 13 runs (24 atoms, spin-polarised): from 10 s to 24 s (both of those: 18 k-points) on 16 vCPUs (Intel Xeon), summing to 3.6 min.", "r²SCAN single point, 2 runs (12 atoms, 40 k-points, spin-polarised): 25 to 28 s each on 4 vCPUs (Intel Xeon).", "UppASD, classical Heisenberg Monte Carlo temperature scan with the model's ground state and spin waves (4 spins and 18 couplings per cell, supercells of some thousands of spins): 40 s on 16 vCPUs (AMD EPYC).", "Together these used 71 vCPU-minutes."]}}